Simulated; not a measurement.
{"formula": "MgIn2Te4", "space_group": "I-4", "property": "refractive index and optical absorption", "method": {"name": "r²SCAN+rVV10 by independent particles, moved to HSE06's gap, without excitons, local fields, phonons or spin–orbit coupling", "program": "dft", "known_error": "In our tests on 54 crystals with direct gaps over 1.2 eV, it missed the refractive index measured below the gap by 3% on average, while Abbe numbers were about a quarter too high, and absorption near the edge was often only half the measured."}, "notes": ["The onsets share the error of HSE06's gap. In our tests on 150 semiconductors to which it gave 1 to 4 eV, HSE06 missed the measured gap by 0.3 eV on average, and was up to about 1 eV too narrow in ionic ones.", "The remaining notes are on the crystal's structure and ground state.", "The gap in r²SCAN+rVV10 is typically 20 to 30% too narrow, by our tests.", "With spin–orbit coupling a gap in r²SCAN+rVV10 is usually too narrow, so it needn't be nearer the real one than the gap without."], "caution": "Some of these results are doubtful; see the notes after them.", "structure": {"cell": {"a": 6.28, "c": 12.486}, "sites": [["Mg", "2a", 0, 0, 0], ["In", "2b", 0, 0, 0.5], ["In", "2c", 0, 0.5, 0.25], ["Te", "8g", 0.2273, 0.273, 0.6359]], "relaxed_in": "r²SCAN+rVV10", "starting_structure": "a calculated one from the Materials Project"}, "values": {"refractive_index_at_long_wavelengths": 2.76, "electronic_permittivity": 7.64, "refractive_index_at_589_nm": 3.3, "refractive_index_at_589_nm_by_polarisation": {"across c": 3.31, "along c": 3.28}, "birefringence_at_long_wavelengths": 0.021, "birefringence_at_589_nm": 0.028, "abbe_number": null, "onset_of_direct_absorption_at_1_per_μm_eV": 2.06, "onset_above_band_gap_eV": 0.04, "onset_of_direct_absorption_at_10_per_μm_eV": 2.64, "direct_absorption_at_589_nm_per_μm": 1.7, "efficiency_of_an_ideal_solar_cell_0.5_μm_thick_by_direct_absorption_percent": 20.8}, "ground_state": {"method": "r²SCAN+rVV10", "program": "dft", "energy_above_hull_meV_per_atom": 0, "magnetic_order": "none"}, "notes_on_the_results": {"notes": ["Every transition is moved up by 0.33 eV, which makes the least direct gap 2.03 eV, as in HSE06. That is also its band gap.", "The transition across r²SCAN+rVV10's least direct gap, at Γ, is allowed: its Kane energy 2|p|²/m is 6.98 eV, as a mean over polarisations (10 across c and 0.00 along c). That is summed over the 2 transitions within about 0.03 eV of the lowest. Another strong transition lies only 0.05 eV higher, and isn't counted.", "The polarisations' onsets lie close together: their spread, from where one reaches 1 per μm to where all do, is 0.05 eV.", "Up to 9 eV, the mean ε₂, smoothed, has peaks of 9.7 at 2.9 eV and 11 at 5.2 eV.", "Light of 589 nm lies above the direct gap, so the index there is the real part of a complex one, which we haven't tested and which can change fast with the wavelength. The mean index rises by 0.5293 from 656 to 486 nm, for an Abbe number of 4.3, which doesn't count, since the crystal absorbs at or near those wavelengths.", "Sunlight (AM1.5G) offers 14.0 mA/cm² above the band gap of 2.03 eV, of which a film 500 nm thick on a mirror, with no reflection at its front, absorbs 13.1. With only the radiative loss of a perfect absorber with that gap, a film's efficiency would be 20.8%.", "Spin–orbit coupling, which is left out, narrows the least direct gap by 0.31 eV, and may move the onsets by as much. The absorption at 589 nm could then be much stronger. A solar cell's efficiency could be far from this one."]}, "run_times": {"this_property": ["HSE06 single point with band energies (7 atoms, 4×4×4 k-mesh, bands at 2 k-points): 37 s on 16 vCPUs (AMD EPYC).", "r²SCAN+rVV10 single point with independent-particle optics, 2 runs (7 atoms, 75 k-points): 26 s (1 k-point for the optics, 15 empty bands) and 1.9 min (43 empty bands) on 4 vCPUs (AMD EPYC).", "Together these used 19 vCPU-minutes."]}}